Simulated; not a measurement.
{"formula": "CaTeO3", "space_group": "P2_1", "property": "lattice thermal conductivity", "of": {"temperature_K": 600}, "method": {"name": "the phonons' Boltzmann equation with three-phonon, four-phonon and isotope scattering, and wave-like tunnelling between branches, on forces from r²SCAN", "program": "The DFT code, phono3py 4.13 and FourPhonon 1.3, with our own scripts for the force constants", "known_error": "In our tests near 300 K, some in PBEsol, crystals that were too anharmonic for this method or had imaginary modes came out at 0.3 to 4 times the measured value."}, "notes": ["The crystal is taken as perfectly ordered, and any mixing of its elements on one kind of site, as in a solid solution, would usually lower the conductivity, and greatly if their masses differ widely.", "An element's sites are numbered in the order in which the structure lists them.", "Wavevectors q are in the reciprocal axes of the conventional cell.", "The values leave out spin–orbit coupling.", "The remaining notes are on the crystal's structure and ground state.", "A real form can lie above another if it is made at high pressure or temperature. DFT can also misrank two forms, as r²SCAN puts rutile above anatase, and hcp Co above bcc.", "The gap in r²SCAN is typically 20 to 30% too narrow, by our tests."], "caution": "Some of these results are doubtful; see the notes after them.", "values": {"conductivity_W_per_m_K": null}, "structure": {"cell": {"a": 8.517, "b": 5.684, "c": 11.34, "beta": 110.09}, "sites": [["Ca", "2a", 0.0021, 0, 0.132], ["Ca", "2a", 0.0216, 0.9279, 0.6171], ["Ca", "2a", 0.297, 0.9829, 0.9474], ["Te", "2a", 0.2542, 0.4926, 0.1704], ["Te", "2a", 0.3069, 0.9059, 0.4728], ["Te", "2a", 0.3304, 0.4217, 0.7529], ["O", "2a", 0.0749, 0.395, 0.217], ["O", "2a", 0.1527, 0.2334, 0.7575], ["O", "2a", 0.1531, 0.726, 0.0513], ["O", "2a", 0.1719, 0.1454, 0.4952], ["O", "2a", 0.1821, 0.6733, 0.5157], ["O", "2a", 0.2061, 0.2572, 0.0474], ["O", "2a", 0.2372, 0.6952, 0.7944], ["O", "2a", 0.2397, 0.8764, 0.2997], ["O", "2a", 0.4701, 0.3127, 0.9104]], "relaxed_in": "r²SCAN", "starting_structure": "a calculated one from the Materials Project"}, "ground_state": {"method": "r²SCAN", "program": "dft", "energy_above_hull_meV_per_atom": 16, "magnetic_order": "none"}, "notes_on_the_results": {"notes": ["The conductivity isn't settled, since at 600 K the calculated widths of its phonons are on average 14.1% of their frequencies, and we trust this perturbation theory only up to 8%. The fitted force constants give no imaginary phonon.", "The solution itself came to 0.79 W/(m K), as a mean over directions. That and the figures below may be far off, and count as no values. In our tests, crystals that were too anharmonic mostly came out at 0.4 to 0.9 times their measured conductivities, but CuI at 4 times. The force constants were fitted to the forces in 142 randomly displaced supercells, with Born charges found by perturbation theory with r²SCAN.", "By direction, the solution came to 0.60 W/(m K) along a, 0.91 along b and 0.92 along c, and its principal values are 0.56, 0.91 and 0.92. The lowest lies 1° from the normal to b and c.", "The heat capacity is 2.25 MJ/(m³ K). In displacements as large as classical thermal motion's, the cubic forces are 23% of the harmonic ones. The strongest bonds set that figure, which says little of a loosely held atom. Over all the modes, most of which carry little heat, the phonons' widths are on average 14.1% of their frequencies. Four-phonon collisions make 27% of the scattering of those that carry the heat.", "Half of the heat is carried by phonons below 28 cm⁻¹, and nine tenths below 151, in a spectrum that reaches 805 and whose widest gap runs from 451 to 678. Half is carried by free paths of over 11 nm, in modes that hold 0.28% of the heat capacity. Half is carried by phonons that are faster than 1.9 km/s, and half by those that live longer than 4.7 ps. These medians follow whichever modes still carry the heat, so more scattering can raise them.", "By frequency, in steps of 50 cm⁻¹ from zero, the shares of the heat are 78, 10, 2, 1, 2, 1, 1 and 1%, with 4% above 400. By branch, counted from the lowest at each wavevector, the first 6 carry 24, 27, 27, 3, 2 and 1%, and the other 84 together 15%.", "These are the 8 modes with the largest shares of the heat on this mesh of 225 wavevectors, each with its number of equivalent wavevectors, its frequency, speed and lifetime, and their joint share: branch 3 at q = (0, 0, 1/5), ×2, 28 cm⁻¹, 4.2 km/s, 8.4 ps, 6.2%; branch 3 at q = (1/5, 0, −1/5), ×2, 29 cm⁻¹, 3.8 km/s, 5.0 ps, 3.8%; branch 1 at q = (0, 0, 1/5), ×2, 13 cm⁻¹, 2.0 km/s, 18 ps, 3.2%; branch 2 at q = (0, 1/9, 0), ×2, 16 cm⁻¹, 2.4 km/s, 12 ps, 3.2%; branch 3 at q = (1/5, 0, 0), ×2, 22 cm⁻¹, 2.5 km/s, 8.8 ps, 3.2%; branch 2 at q = (1/5, 1/9, −1/5), ×4, 29 cm⁻¹, 2.7 km/s, 5.1 ps, 3.1%; branch 2 at q = (0, 0, 1/5), ×2, 15 cm⁻¹, 2.2 km/s, 14 ps, 3.0%; branch 2 at q = (0, 1/9, 1/5), ×4, 26 cm⁻¹, 2.7 km/s, 4.7 ps, 2.8%. The modes nearest Γ also stand for the longer waves that the mesh misses, so their shares, and those of the lowest frequencies, depend on the mesh. The four-phonon rates are sampled at random, so the lifetime and share of a mode that is scattered mostly that way can be far off.", "It would be 14% higher without four-phonon scattering, the same with one isotope of each element, and the same by relaxation times, which treat every collision as resisting the flow. Tunnelling between modes gives 66% of it, or 0.53 W/(m K), which is left out of the shares of the heat above. Our own correction for the longest sound waves, which phono3py's mesh samples poorly, gives 7% of the conductivity. In grains of 100 nm, whose walls scatter every phonon, it is 0.76 W/(m K), or 96% as much. That includes 0.53 W/(m K) of tunnelling, which was calculated again with the walls' scattering added to the modes' widths. Of the heat in those grains, tunnelling aside, half is carried below 29 cm⁻¹ and nine tenths below 204, and the lowest three branches carry 75%. With tunnelling, the conductivity within such a grain is 0.57 W/(m K) along a, 0.88 along b and 0.86 along c. Tunnelling isn't calculated again for the mean values without four-phonon scattering and with one isotope of each element, but is held at 0.53 W/(m K).", "By the fitted force constants, the lowest optical mode at Γ is 49 cm⁻¹, with 63% of its kinetic energy on Te (27% on Te2 and 18% on Te1), 25% on O and 13% on Ca; and the lowest mode of the waves that double the cell, at q = (0, 0, 1/2), is 25 cm⁻¹, with 60% of its kinetic energy on Te (32% on Te1 and 17% on Te3), 25% on O and 15% on Ca. Under 40 cm⁻¹ the fit can be off by tens of cm⁻¹, and can hide a weak instability. A mode can be low because its atoms are heavy, so these shares needn't show which atom is held most loosely.", "At 600 K its phonons are strongly damped. Heat then also shifts their frequencies, which is left out, and can change the value by a third or more.", "A separate calculation of its harmonic spectrum, by frozen waves, found no imaginary mode at its own wavevectors.", "The remaining notes are on the crystal's structure and ground state.", "The crystal lies 16 meV per atom above another structure of this formula, in space group P4_3."]}, "run_times": {"this_property": ["Drawing of randomly displaced supercells: 5 s on 4 vCPUs (AMD EPYC).", "r²SCAN single point, 97 runs: from 15 s (90 atoms, 3 k-points) to 5.5 min (150 atoms, 2 k-points) on 4 vCPUs, summing to 2.1 h.", "r²SCAN single point, 46 runs: from 6 s (90 atoms, 2 k-points) to 73 s (150 atoms, 6 k-points) on 16 vCPUs, summing to 18 min.", "r²SCAN single point, 3 runs (120 atoms): from 3 s (4 k-points) to 4 s (6 k-points) on one H100 GPU, summing to 10 s.", "r²SCAN DFPT permittivity and Born charges with their ground state (30 atoms, 24 k-points, further k-points of its own for the field's response): 5.6 min on 4 vCPUs (AMD EPYC 7R43).", "phono3py and FourPhonon, phonon Boltzmann transport with three-phonon scattering and randomly sampled four-phonon processes, after a fit of force constants to given forces (30 atoms, 225 three-phonon q-points): 22 min on 32 vCPUs (AMD EPYC).", "Together these used 26 vCPU-hours and 10 s of an H100."]}}